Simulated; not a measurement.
{"formula": "CoPd2Se2", "space_group": "Ibam", "property": "orbital make-up of the electronic states", "method": {"name": "r²SCAN, with Löwdin's projections of the states", "program": "our DFT code", "known_error": "In our tests on 61 crystals, our DFT code and VASP agreed within 0.05 eV on a centre and 1 point on a share nine times in ten, but another choice of orbitals often changes a share by 10 to 60% of itself, and typically moves a centre by 0.1 eV, or by 0.3 for an early metal's d and 0.7 for a metal's p."}, "notes": ["Our DFT code projects the states on free atoms' orbitals, made orthogonal by Löwdin's method, and our own script averages over energy, so counts and shares are approximate.", "A shell's centre is the mean energy of the middle 80% of its filled states, over all its element's atoms, and its marks are the means around their 10% and 90% points. Its count includes its share of the bonds, so a formally empty shell has one too.", "Energies are from the Fermi level, and states are counted down to −12 eV, or −17 for Se 4p. A shell may have gaps between its marks, so its centre is a mean and needn't be a level. Weight in a distant band can pull a mark far out, and the centre too.", "Densities of states are of both spins, and are converged to about 5%, except beside narrow peaks and in dips. Those at the Fermi level are averaged over about 0.1 eV, so beside a steep edge they take in its tail.", "The rest of the states lies in shells that aren't named, such as most elements' outer s, or in no orbital, as between the atoms. Most metals' empty p shells aren't projected on, so their neighbours' counts and shares take in part of that weight.", "These states are calculated without spin–orbit coupling, which would split Se 4p.", "The remaining notes are on the crystal's structure and ground state.", "r²SCAN can give a metal moments that are too large, or that the real one lacks, and can choose the wrong order.", "r²SCAN puts the magnetic metals Cr, Fe and Co too low in energy beside many of their compounds, so this crystal's energy above the hull may be too high."], "caution": "The crystal's structure or ground state is in some doubt; see the notes after the results.", "values": {"filled_shells": {"Co 3d": {"electrons_per_atom": 7.9, "centre_eV": -2.17, "lower_mark_eV": -4.8, "upper_mark_eV": -0.7}, "Pd 4d": {"electrons_per_atom": 9.2, "centre_eV": -2.97, "lower_mark_eV": -5.4, "upper_mark_eV": -1.4}, "Se 4p": {"electrons_per_atom": 4.3, "centre_eV": -5.0, "lower_mark_eV": -6.9, "upper_mark_eV": -1.4}}, "states_at_the_fermi_level_per_eV_per_atom": 0.48, "mean_states_per_eV_per_atom_in_ranges_from_the_fermi_level": {"−1.5 to 0 eV": 0.82, "−0.3 to 0 eV": 0.46, "0 to 0.3 eV": 0.49, "0 to 1.5 eV": 0.62}, "shares_at_the_fermi_level_percent": {"Co 3d": 37, "Pd 4d": 28, "Se 4p": 28, "the rest": 8}, "states_at_the_fermi_level_per_eV_per_atom_of_its_element": {"Co 3d": 0.88, "Pd 4d": 0.33, "Se 4p": 0.33}}, "structure": {"cell": {"a": 6.036, "b": 10.611, "c": 5}, "sites": [["Co", "4a", 0, 0, 0.25], ["Pd", "8j", 0.122, 0.3868, 0], ["Se", "8j", 0.2122, 0.141, 0]], "relaxed_in": "r²SCAN", "starting_structure": "a calculated one from the Materials Project"}, "ground_state": {"method": "r²SCAN", "program": "our DFT code", "energy_above_hull_meV_per_atom": 62, "magnetic_order": "antiferromagnetic"}, "notes_on_the_results": {"notes": ["Within 1.5 eV of the Fermi level the density of states, per eV and atom and averaged over about 0.1 eV, is highest (1.27) at the lower end of that range. Within 1.5 eV of the Fermi level it is lowest (0.42) at −0.30 eV.", "The remaining notes are on the crystal's structure and ground state.", "A non-collinear magnetic order, of which none was calculated, is likely to be lower.", "In its magnetic order, a distortion shifts atoms by up to 0.01 Å, which is averaged out in the structure that is given."]}, "run_times": {"this_property": ["Our DFT code, r²SCAN single point with density of states (20 atoms, 180 k-points, 1,089-point k-mesh for the density of states, spin-polarised): 3.8 min on 16 vCPUs (AMD EPYC)."]}}